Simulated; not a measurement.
{"molecule": "HfCl(NMe2)3", "what": "The cross section and rate for the ionisation of chlorotris(dimethylamido)hafnium by electrons, with its polarisability, in the gas", "formula": "C6H18ClHfN3", "ligands": {"NMe2": "dimethylamido"}, "about": "Each species is calculated as one molecule in vacuum, in its lowest form found. Molecules are chosen to fill series, and some have never been made.", "series": ["The ions of Hf(NMe2)3X, in the gas", "The ions of HfClX3, in the gas", "The ions of HfCl₄₋ₙ(NMe2)ₙ, in the gas", "The ions of HfCl(NMe2)ₙ, in the gas"], "method": {"structure": "The lowest form found of the neutral, a singlet, from starts that the learned potential OrbMol-v2 proposed. It was relaxed in ωB97X-D3(BJ), in PySCF.", "cross_section": "The binary-encounter-Bethe (BEB) model of Kim and Rudd (Phys. Rev. A 50, 3954), a formula with no fitted constant, on the binding and kinetic energies of Hartree–Fock orbitals from PySCF 2.15.1. Those are in def2-TZVP. The level with the largest share (99%) of the orbital that ωB97X-D3(BJ)'s ion lacks is moved to ωB97M-V's vertical ionisation energy, as is any that lies above that, and the others keep Hartree–Fock's energies, which are often too deep. The rates depend strongly on those levels, so they're rougher than the peak. It's the total over all the ions that a collision gives, but leaves out excitation followed by autoionisation. Orbitals of like energies are listed together. Atoms beyond Ne have that basis uncontracted, and SBKJC core potentials, after Huo and Kim (Chem. Phys. Lett. 319, 576). Ionisation from those cores is left out.", "on_G₀W₀'s_levels": "The same sum, on ωB97X-D3(BJ)'s orbitals in that basis, with their binding energies from PySCF's G₀W₀ (density-fitted, by analytic continuation), and with no level moved. Each estimates a band of the photoelectron spectrum, without spin–orbit coupling, though beyond about 20 eV a real band often breaks up into satellites. Levels that DFT puts deeper than 40 eV only keep DFT's energies, and are marked so. A level's make-up is Löwdin's, in the free atoms' orbitals.", "dipole_and_polarisability": "ωB97M-V without its VV10 term, in PySCF, with all electrons in x2c-TZVPPall and diffuse functions. The polarisability is the electronic part alone, from the dipole in small static fields."}, "checks_against_measurements": ["On 1 measured peak cross section of a transition metal's compound, BEB on Hartree–Fock's levels is off by 0.30 Å² (2.0%), but that is too few to judge. BEB on G₀W₀'s levels is off by 9.7%.", "The rates, and the cross sections away from the peak, aren't checked.", "On 23 measured first photoelectron bands of transition metals' compounds (mostly closed shells), G₀W₀ is off by a mean of 0.25 eV (2.6%) and at most 0.7 eV, which passes the limit of 5% that was set beforehand. Their deeper levels aren't checked.", "On 16 measured polarisabilities (of hydrides, halides, three metallocenes and OsO4), ωB97M-V is off by a mean of 0.31 Å³ (3.6%), which passes the limit of 6% that was set beforehand, as do its trends. It had no case like this one, so this counts as unchecked."], "vertical_ionisation_energy_eV": {"ωB97M-V": 8.18, "PBE0-D3(BJ)": 7.82, "r²SCAN-D4": 7.49, "B2GP-PLYP-D3(BJ)": 8.16}, "Hartree–Fock_orbitals_[binding_eV,kinetic_eV,electrons]": [[9.5, 39.2, 6, "moved to the ionisation energy"], [11.8, 24.9, 4], [12.4, 38.9, 2], [12.7, 39.2, 4], [13.0, 26.2, 2], [14.1, 33.3, 6], [14.8, 27.4, 6], [16.4, 33.5, 6], [16.9, 27.6, 10], [17.5, 28.0, 2], [22.5, 39.8, 6], [25.9, 36.7, 6], [28.1, 15.4, 2], [32.0, 47.2, 6], [44.7, 42.7, 6], [81.2, 33.1, 2], [306.2, 436.0, 12], [422.6, 601.9, 6]], "BEB_cross_section_Å²": {"10 eV": 1.04, "12 eV": 2.18, "15 eV": 4.97, "20 eV": 11.4, "30 eV": 21.0, "50 eV": 29.0, "70 eV": 30.8, "100 eV": 30.0, "200 eV": 23.8, "500 eV": 14.0, "1000 eV": 8.46}, "its_peak": {"eV": 74, "Å²": 30.8}, "BEB_rate_coefficient_for_Maxwellian_electrons_m³_per_s": {"kT = 2 eV": {"value": 1.3e-15, "with_the_methods'_highest_and_lowest_ionisation_energies": [1.3e-15, 1.9e-15]}, "kT = 3 eV": {"value": 7.9e-15, "with_the_methods'_highest_and_lowest_ionisation_energies": [7.9e-15, 1e-14]}, "kT = 5 eV": {"value": 4.4e-14, "with_the_methods'_highest_and_lowest_ionisation_energies": [4.4e-14, 5.1e-14]}, "kT = 10 eV": {"value": 2.2e-13, "with_the_methods'_highest_and_lowest_ionisation_energies": [2.2e-13, 2.3e-13]}}, "on_G₀W₀'s_levels": {"G₀W₀_levels_[binding_eV,kinetic_eV,electrons,make-up]": [[8.5, 40.1, 6, "65% N 2p"], [10.9, 26.5, 4, "78% Cl 3p"], [11.2, 40.5, 2, "39% N 2p"], [11.5, 39.6, 4, "35% N 2p"], [12.0, 26.2, 2, "72% Cl 3p"], [13.2, 33.6, 6, "52% C 2p, 33% H 1s"], [13.9, 28.1, 6, "59% C 2p, 38% H 1s"], [15.1, 34.0, 6, "49% C 2p, 26% N 2p"], [15.6, 28.3, 10, "50% C 2p, 24% H 1s"], [16.1, 27.9, 2, "46% C 2p, 23% N 2p"], [19.9, 40.9, 6, "32% H 1s, 22% C 2s"], [22.9, 37.9, 6, "47% C 2s, 31% H 1s"], [23.3, 15.5, 2, "90% Cl 3s"], [27.1, 47.8, 6, "41% N 2s, 27% C 2s"], [40.5, 42.7, 6, "96% Hf 5p", "DFT's"], [72.6, 33.5, 2, "97% Hf 5s", "DFT's"], [280.2, 435.5, 12, "99% C 1s", "DFT's"], [391.6, 601.4, 6, "100% N 1s", "DFT's"]], "BEB_cross_section_Å²": {"10 eV": 0.747, "12 eV": 2.18, "15 eV": 5.79, "20 eV": 13.4, "30 eV": 24.2, "50 eV": 32.7, "70 eV": 34.4, "100 eV": 33.2, "200 eV": 26.1, "500 eV": 15.2, "1000 eV": 9.2}, "its_peak": {"eV": 72, "Å²": 34.4}, "BEB_rate_coefficient_for_Maxwellian_electrons_m³_per_s": {"kT = 2 eV": 1.2e-15, "kT = 3 eV": 8.5e-15, "kT = 5 eV": 5e-14, "kT = 10 eV": 2.5e-13}, "agreement": "Its first level, at 8.51 eV, is 4% above ωB97M-V's vertical ionisation energy without its spin–orbit shift. Its peak is 11% above that on Hartree–Fock's levels, and its rate at kT = 3 eV is 8% above theirs."}, "in_ωB97M-V": {"dipole_moment_D": 2.95, "mean_polarisability_Å³": 23.9}, "atoms_in_ωB97X-D3(BJ)_Å": "Hf 0.000 0.000 0.000; Cl -1.357 1.068 -1.677; C -1.965 -2.046 0.593; N -0.557 -1.925 0.252; C 0.123 -3.194 0.125; H -2.533 -2.609 -0.172; H -2.435 -1.046 0.666; H -2.115 -2.546 1.569; H 0.097 -3.768 1.072; H -0.335 -3.829 -0.658; H 1.179 -3.034 -0.141; C 0.155 2.357 1.676; N -0.182 0.947 1.775; C -0.611 0.541 3.094; H -0.706 3.009 1.918; H 0.994 2.633 2.344; H 0.467 2.612 0.644; H -0.856 -0.532 3.100; H -1.509 1.100 3.423; H 0.179 0.710 3.851; C 3.149 0.564 0.066; N 1.948 0.027 -0.532; C 2.166 -0.594 -1.828; H 3.906 -0.225 0.241; H 3.618 1.336 -0.576; H 2.915 1.026 1.038; H 2.570 0.120 -2.571; H 2.860 -1.455 -1.766; H 1.213 -0.977 -2.242", "run_times": ["ωB97X-D3(BJ) relaxations of a neutral species, with its vibrations, and its single points in four functionals and with spin–orbit coupling, and its ions at that structure, its Hartree–Fock orbitals and its dipole in small fields, in PySCF (29 atoms): 2,391 s on 16 vCPUs (AMD EPYC).", "ωB97X-D3(BJ) single points of a neutral and its cation, with the neutral's Hartree–Fock orbitals and G0W0 levels, in PySCF (29 atoms): 623 s on 16 vCPUs (AMD EPYC)."]}